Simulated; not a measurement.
{"material": "amorphous Al₅₂Ti₃₉Ba₉ oxide", "family": "amorphous high-κ oxides", "design": {"base": "Al", "second": "Ti", "second_percent": 39, "third": "Ba", "third_percent": 9, "fourth": null, "fourth_percent": 0, "nitrogen": 0}, "nominal_atomic_percent": {"Al": 19.62, "Ba": 3.4, "O": 62.26, "Ti": 14.72}, "method": "One cell of this glass, which learned potentials quenched from the melt and DFT then relaxed. One cell's values scatter about the glass's. Springs kept the hot anions from pairing. So fast a quench leaves more disorder than a real glass has, and the composition may really crystallise or unmix. VASP then calculated the cells in r²SCAN+rVV10 at one k-point, without spin. A cell counts as relaxed if no force is over 0.15 eV/Å. A learned potential proposes how the ions follow a strain or a field, and directions in which it slides are pinned. That can leave one cell's modulus a fifth too high. The moduli are Voigt's averages, an upper bound. Neighbours are counted within 1.32 times the cation's usual distance to its three nearest anions, and their means are over the cations. The mean bond length averages each kind of bond's median. The formation energy is from the elements' crystals and molecules, whose runs had their own cutoff and k-meshes, with no correction. The electrons' responses are plain r²SCAN's. The spectrum is of independent electrons on a finer mesh, with the empty bands raised by HSE06's shift. Tauc's line is fitted where α is 30,000 to 200,000 per cm, and no gap is given where it ends well below the cells' lowest transitions. The index is at 633 nm, from ε∞ in a finite field, with that spectrum's dispersion.", "check_against_measurements": {"summary": "Against measurements on dense films and bulk glasses of oxides and oxynitrides, this method's mean error, and its root-mean-square error in a change, were: density 1% low and 5% (45 cases); Young's modulus 18% low and 21% (29 cases); index 1% high and 3% (34 cases); dielectric constant κ 3% low and 37% (76 cases); Tauc gap 13% low and 23% (31 cases, and 1 with no value). Over amorphous materials of all sorts, they were 1% high and 2% for 50 bond lengths, and 1% high and 13% for 53 coordination numbers. No formation energy or thermal conductivity was compared.", "properties": {"density": {"bar": "met", "least_change_taken_as_resolved": "12%"}, "Young's modulus": {"bar": "missed, with an error in a change of 21% (23% among films), against a bar of 11% and 64% for predicting no change", "least_change_taken_as_resolved": "26%"}, "refractive index": {"bar": "missed, with an error in a change of 4.1% among films, against a bar of 3.5% and 19% for predicting no change", "least_change_taken_as_resolved": "7%"}, "dielectric constant κ": {"bar": "missed, with an error in a change of 37% (45% among films), against a bar of 15% and 90% for predicting no change", "least_change_taken_as_resolved": "57%"}, "Tauc gap": {"bar": "missed, with an error in a change of 23%, against a bar of 9% and 39% for predicting no change", "least_change_taken_as_resolved": "26%"}, "mean bond length": {"bar": "missed, with an error in a change of 2.7% among films, against a bar of 2% and 22% for predicting no change", "least_change_taken_as_resolved": "4%"}, "mean coordination number": {"bar": "missed, with an error in a change of 13% (15% among films), against a bar of 10% and 69% for predicting no change", "least_change_taken_as_resolved": "17%"}}}, "atoms_in_the_cell": {"Al": 20, "Ba": 3, "O": 63, "Ti": 15}, "density_g_per_cm3": 3.789, "youngs_modulus_gpa": 141.764, "mean_coordination": 5.368, "mean_bond_length_angstrom": 2.015, "formation_energy_ev_per_atom": -3.293, "bulk_modulus_gpa": 116.359, "shear_modulus_gpa": 54.653, "failures": [], "structure_from_the_learned_potential": {"cubic_cell_side_angstrom": 10.547, "positions_angstrom": {"Al": [[4.71, 8.534, 1.722], [5.997, 9.818, 3.754], [9.289, 8.018, 0.734], [0.961, 1.747, 6.425], [3.515, 5.826, 0.932], [7.373, 6.93, 2.948], [4.235, 8.253, 6.82], [2.479, 0.001, 2.137], [5.218, 1.798, 2.965], [1.858, 8.129, 0.394], [3.155, 6.136, 4.355], [9.931, 0.368, 0.785], [2.639, 3.079, 4.558], [0.438, 0.927, 3.614], [2.919, 8.932, 4.559], [0.902, 10.042, 8.58], [8.87, 6.171, 5.834], [4.145, 0.915, 5.903], [1.987, 2.644, 9.02], [7.016, 10.042, 1.087]], "Ba": [[7.668, 1.78, 5.748], [1.812, 6.262, 7.997], [10.456, 4.575, 0.659]], "O": [[3.695, 5.469, 2.665], [5.159, 0.749, 4.471], [1.297, 1.205, 8.114], [6.402, 0.517, 2.371], [0.009, 0.682, 5.403], [7.322, 0.634, 10.08], [7.647, 3.675, 0.925], [7.839, 4.63, 6.174], [5.206, 3.203, 1.663], [9.217, 1.98, 0.687], [8.635, 2.257, 8.208], [9.011, 7.915, 6.292], [7.216, 9.699, 5.014], [7.248, 6.796, 7.551], [8.938, 6.983, 2.162], [5.582, 9.331, 0.289], [4.21, 3.022, 3.909], [10.265, 6.075, 4.773], [1.949, 2.93, 0.282], [7.892, 8.327, 9.84], [2.628, 1.86, 5.823], [9.722, 5.763, 7.462], [9.796, 6.835, 9.989], [0.911, 5.478, 2.722], [5.145, 1.881, 6.985], [0.531, 3.727, 8.768], [3.776, 1.883, 9.467], [10.344, 8.79, 4.178], [4.386, 7.707, 8.489], [4.937, 5.498, 4.786], [6.407, 5.566, 2.217], [9.352, 3.92, 3.141], [10.522, 3.226, 6.178], [6.676, 6.12, 9.993], [3.09, 7.377, 5.765], [2.188, 4.735, 4.942], [2.968, 3.698, 7.966], [0.424, 8.205, 1.427], [5.665, 7.716, 6.006], [2.065, 10.379, 3.853], [0.828, 9.18, 7.019], [5.32, 4.754, 7.369], [9.995, 10.289, 9.614], [1.809, 8.876, 9.411], [2.088, 6.401, 0.18], [1.161, 2.62, 3.712], [3.717, 1.227, 1.897], [8.546, 4.463, 9.275], [4.698, 7.106, 0.677], [0.81, 0.503, 1.794], [9.216, 1.268, 3.266], [6.741, 2.968, 3.537], [4.41, 8.941, 3.494], [6.167, 3.208, 9.532], [2.11, 7.528, 3.614], [7.522, 6.6, 4.66], [6.549, 8.482, 2.463], [8.749, 9.687, 1.287], [8.686, 10.17, 7.166], [6.482, 9.324, 8.063], [4.204, 4.521, 10.516], [3.019, 9.089, 1.333], [3.669, 9.782, 6.138]], "Ti": [[8.314, 2.625, 2.511], [6.283, 5.714, 6.227], [8.416, 6.256, 8.956], [4.709, 3.192, 8.151], [8.097, 9.976, 8.897], [9.654, 3.871, 7.716], [3.699, 2.614, 0.549], [5.766, 7.85, 9.65], [5.317, 4.489, 3.302], [10.047, 9.417, 5.901], [7.886, 2.509, 9.853], [7.236, 8.587, 6.462], [0.35, 4.483, 4.056], [6.141, 4.59, 0.408], [0.283, 7.348, 3.184]]}}, "structure_relaxed_by_dft": {"cubic_cell_side_angstrom": 10.548, "positions_angstrom": {"Al": [[4.714, 8.533, 1.713], [6.003, 9.824, 3.747], [9.294, 8.023, 0.727], [0.961, 1.741, 6.43], [3.517, 5.828, 0.939], [7.374, 6.942, 2.949], [4.221, 8.254, 6.827], [2.486, 0.0, 2.136], [5.222, 1.806, 2.969], [1.862, 8.13, 0.394], [3.147, 6.138, 4.354], [9.937, 0.372, 0.783], [2.642, 3.085, 4.564], [0.443, 0.928, 3.609], [2.921, 8.933, 4.554], [0.901, 10.041, 8.58], [8.862, 6.171, 5.831], [4.144, 0.918, 5.898], [2.001, 2.644, 9.023], [7.021, 10.032, 1.09]], "Ba": [[7.671, 1.788, 5.75], [1.798, 6.259, 8.006], [10.455, 4.559, 0.662]], "O": [[3.692, 5.461, 2.669], [5.166, 0.749, 4.472], [1.295, 1.205, 8.122], [6.4, 0.522, 2.363], [0.008, 0.686, 5.396], [7.329, 0.631, 10.087], [7.626, 3.652, 0.933], [7.808, 4.641, 6.143], [5.198, 3.223, 1.672], [9.24, 1.993, 0.678], [8.639, 2.25, 8.211], [9.016, 7.916, 6.3], [7.222, 9.701, 5.009], [7.261, 6.792, 7.544], [8.941, 6.989, 2.159], [5.586, 9.327, 0.277], [4.217, 3.029, 3.923], [10.253, 6.08, 4.763], [1.953, 2.928, 0.288], [7.902, 8.322, 9.858], [2.623, 1.853, 5.816], [9.706, 5.745, 7.456], [9.805, 6.826, 9.986], [0.902, 5.484, 2.719], [5.147, 1.883, 6.986], [0.546, 3.733, 8.781], [3.778, 1.895, 9.472], [10.326, 8.795, 4.169], [4.382, 7.697, 8.491], [4.92, 5.504, 4.792], [6.421, 5.57, 2.229], [9.346, 3.915, 3.151], [10.517, 3.217, 6.196], [6.671, 6.112, 9.972], [3.089, 7.377, 5.764], [2.178, 4.738, 4.941], [2.969, 3.694, 7.952], [0.426, 8.211, 1.425], [5.657, 7.72, 6.021], [2.058, 10.372, 3.848], [0.818, 9.193, 7.014], [5.324, 4.77, 7.396], [10.0, 10.277, 9.619], [1.812, 8.874, 9.409], [2.087, 6.4, 0.189], [1.165, 2.625, 3.713], [3.727, 1.229, 1.913], [8.548, 4.453, 9.292], [4.71, 7.095, 0.685], [0.823, 0.516, 1.783], [9.22, 1.257, 3.254], [6.74, 2.962, 3.54], [4.416, 8.944, 3.487], [6.161, 3.2, 9.54], [2.107, 7.531, 3.614], [7.516, 6.644, 4.672], [6.56, 8.495, 2.453], [8.756, 9.694, 1.283], [8.684, 10.178, 7.163], [6.496, 9.293, 8.083], [4.2, 4.523, 10.515], [3.024, 9.093, 1.327], [3.673, 9.784, 6.136]], "Ti": [[8.316, 2.619, 2.508], [6.267, 5.725, 6.231], [8.421, 6.25, 8.957], [4.707, 3.195, 8.152], [8.095, 9.977, 8.892], [9.666, 3.859, 7.738], [3.699, 2.611, 0.565], [5.779, 7.857, 9.631], [5.328, 4.494, 3.315], [10.042, 9.427, 5.888], [7.889, 2.507, 9.858], [7.25, 8.578, 6.446], [0.348, 4.487, 4.058], [6.131, 4.593, 0.4], [0.278, 7.349, 3.179]]}}, "run_times": ["melt and quench on the learned potential PET-MAD-S 1.6 (with VASP's single points, to correct its pressure), 6 runs (101 to 103 atoms): 3,807 to 7,439 s each on 4 vCPUs (AMD EPYC, Intel Xeon).", "r²SCAN+rVV10 relaxation in VASP, 6 runs (101 to 103 atoms): 362 to 1,923 s each on 16 vCPUs (AMD EPYC, Intel Xeon).", "r²SCAN response to a field in VASP, 4 runs (101 to 103 atoms): 904 to 2,877 s each on 16 vCPUs (AMD EPYC, Intel Xeon).", "r²SCAN+rVV10 force constants in VASP, 4 runs (101 to 103 atoms): 826 to 1,827 s each on 16 vCPUs (AMD EPYC).", "r²SCAN+rVV10 elastic constants in VASP, 6 runs (101 to 103 atoms): 1,004 to 1,620 s each on 16 vCPUs (AMD EPYC, Intel Xeon).", "HSE06 levels in VASP, 4 runs (101 to 103 atoms): 239 to 365 s each on 16 vCPUs (AMD EPYC).", "r²SCAN optical spectrum in VASP, 4 runs (101 to 103 atoms): 609 to 1,154 s each on 16 vCPUs (AMD EPYC, Intel Xeon)."]}